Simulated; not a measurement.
{"formula": "Ca3Al3NbSi2O14", "space_group": "P321", "property": "lattice thermal conductivity", "of": {"temperature_K": 600}, "method": {"name": "the phonons' Boltzmann equation with three-phonon, four-phonon and isotope scattering, and wave-like tunnelling between branches, on forces from r²SCAN", "program": "The DFT code, phono3py 4.13 and FourPhonon 1.3, with our own scripts for the force constants", "known_error": "In our tests near 300 K, some in PBEsol, crystals that were too anharmonic for this method or had imaginary modes came out at 0.3 to 4 times the measured value."}, "notes": ["The crystal is taken as perfectly ordered, and any mixing of its elements on one kind of site, as in a solid solution, would usually lower the conductivity, and greatly if their masses differ widely.", "An element's sites are numbered in the order in which the structure lists them.", "Wavevectors q are in the reciprocal axes of the conventional cell.", "The remaining notes are on the crystal's structure and ground state.", "In a wide-gap oxide of Ti, V, Nb, Ta, Mo or W, the gap in r²SCAN is typically 0 to 15% below the measured edge of absorption, by our tests."], "caution": "Some of these results are doubtful; see the notes after them.", "structure": {"cell": {"a": 8.011, "c": 4.911}, "sites": [["Ca", "3e", 0.4232, 0, 0], ["Al", "3f", 0.7435, 0, 0.5], ["Nb", "1a", 0, 0, 0], ["Si", "2d", "1/3", "2/3", 0.4558], ["O", "2d", "1/3", "2/3", 0.7812], ["O", "6g", 0.0905, 0.2269, 0.7579], ["O", "6g", 0.155, 0.6835, 0.3197]], "relaxed_in": "r²SCAN", "starting_structure": "a calculated one from the Materials Cloud three-dimensional crystals database, as copied in the data set Massive Atomic Diversity"}, "values": {"conductivity_W_per_m_K": null}, "ground_state": {"method": "r²SCAN", "program": "dft", "energy_above_hull_meV_per_atom": 17, "magnetic_order": "none"}, "notes_on_the_results": {"notes": ["The conductivity isn't settled, since at 600 K the calculated widths of its phonons are on average 8.5% of their frequencies, and we trust this perturbation theory only up to 8%. Without four-phonon scattering, whose calculated rates are unsure once they are so high, the mean width would be 5.4%. The fitted force constants give no imaginary phonon.", "The solution itself came to 1.55 W/(m K), as a mean over directions. That and the figures below may be far off, and count as no values. In our tests, crystals that were too anharmonic mostly came out at 0.4 to 0.9 times their measured conductivities, but CuI at 4 times. The force constants were fitted to the forces in 62 randomly displaced supercells, with Born charges found by perturbation theory with r²SCAN.", "By direction, the solution came to 1.56 W/(m K) in the plane of a and b, and 1.55 along c.", "The heat capacity is 3.10 MJ/(m³ K). In displacements as large as classical thermal motion's, the cubic forces are 20% of the harmonic ones. The strongest bonds set that figure, which says little of a loosely held atom. Over all the modes, most of which carry little heat, the phonons' widths are on average 8.5% of their frequencies, and would be 5.4% without four-phonon scattering. Four-phonon collisions make 25% of the scattering of those that carry the heat.", "Half of the heat is carried by phonons below 183 cm⁻¹, and nine tenths below 704, in a spectrum that reaches 1052. Half is carried by free paths of over 0.61 nm, in modes that hold 6.1% of the heat capacity. Half is carried by phonons that are faster than 2.0 km/s, and half by those that live longer than 0.34 ps. These medians follow whichever modes still carry the heat, so more scattering can raise them.", "By frequency, in steps of 100 cm⁻¹ from zero, the shares of the heat are 36, 16, 15, 11, 4, 4, 3, 5 and 2%, with 4% above 900. By branch, counted from the lowest at each wavevector, the first 6 carry 12, 17, 4, 4, 2 and 2%, and the other 63 together 59%.", "These are the 8 modes with the largest shares of the heat on this mesh of 225 wavevectors, each with its number of equivalent wavevectors, its frequency, speed and lifetime, and their joint share: branch 1 at q = (1/5, 0, 0), ×6, 32 cm⁻¹, 3.3 km/s, 2.1 ps, 3.5%; branch 2 at q = (1/5, 0, 1/9), ×6, 48 cm⁻¹, 3.7 km/s, 1.6 ps, 2.8%; branch 1 at q = (0, 1/5, 1/9), ×6, 42 cm⁻¹, 3.2 km/s, 2.0 ps, 2.7%; branch 2 at q = (0, 0, 1/9), ×2, 29 cm⁻¹, 3.8 km/s, 3.8 ps, 2.3%; branch 3 at q = (1/5, 0, 0), ×6, 59 cm⁻¹, 4.2 km/s, 0.73 ps, 2.1%; branch 2 at q = (0, 1/5, 1/9), ×6, 46 cm⁻¹, 3.2 km/s, 1.5 ps, 2.0%; branch 2 at q = (1/5, 0, 2/9), ×6, 67 cm⁻¹, 3.3 km/s, 1.7 ps, 1.8%; branch 2 at q = (1/5, 0, 0), ×6, 35 cm⁻¹, 3.2 km/s, 0.86 ps, 1.4%. The modes nearest Γ also stand for the longer waves that the mesh misses, so their shares, and those of the lowest frequencies, depend on the mesh. The four-phonon rates are sampled at random, so the lifetime and share of a mode that is scattered mostly that way can be far off.", "It would be 16% higher without four-phonon scattering, 1% higher with one isotope of each element, and the same by relaxation times, which treat every collision as resisting the flow. Tunnelling between modes gives 68% of it, or 1.1 W/(m K), which is left out of the shares of the heat above. Our own correction for the longest sound waves, which phono3py's mesh samples poorly, gives 3% of the conductivity. In grains of 100 nm, whose walls scatter every phonon, it is 1.54 W/(m K), or 99% as much. Of the heat in those grains, tunnelling aside, half is carried below 188 cm⁻¹ and nine tenths below 711, and the lowest three branches carry 32%. Tunnelling isn't calculated again for the mean values without four-phonon scattering, with one isotope of each element and in grains, but is held at 1.1 W/(m K).", "By the fitted force constants, the lowest optical mode at Γ is 72 cm⁻¹, with 78% of its kinetic energy on O (75% on O3) and 16% on Ca; and the lowest mode of the waves that double the cell, at M, is 63 cm⁻¹, with 35% of its kinetic energy on O (20% on O2 and 12% on O3), 34% on Ca, 17% on Nb and 11% on Al.", "At 600 K its phonons are strongly damped. Heat then also shifts their frequencies, which is left out, and can change the value by a third or more.", "A separate calculation of its harmonic spectrum, by frozen waves, found no imaginary mode at its own wavevectors."]}, "run_times": {"this_property": ["Drawing of randomly displaced supercells: 2 s on 4 vCPUs (AMD EPYC).", "r²SCAN single point, 29 runs: from 6 s (69 atoms, 6 k-points) to 20 s (115 atoms, 4 k-points) on 16 vCPUs, summing to 5.5 min.", "r²SCAN single point, 3 runs (115 atoms): from 3 s (6 k-points) to 3 s (2×2×2 k-mesh) on one H100 GPU, summing to 9 s.", "r²SCAN single point, 34 runs: from 11 s (69 atoms, 4 k-points) to 74 s (115 atoms, 4 k-points) on 4 vCPUs, summing to 14 min.", "r²SCAN DFPT permittivity and Born charges with their ground state (23 atoms, 36 k-points, further k-points of its own for the field's response): 13 s on 16 vCPUs (AMD EPYC).", "phono3py and FourPhonon, phonon Boltzmann transport with three-phonon scattering and randomly sampled four-phonon processes, after a fit of force constants to given forces (23 atoms, 225 three-phonon q-points): 3.2 min on 16 vCPUs (AMD EPYC).", "Together these used 3.3 vCPU-hours and 9 s of an H100."]}}